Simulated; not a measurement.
{"formula": "Sc2ZrNiCu2In3", "space_group": "Amm2", "property": "electric field gradients and quadrupole couplings", "method": {"name": "r²SCAN", "program": "our DFT code", "known_error": "In our tests on 74 crystals, 83 quadrupole couplings of various elements lay typically 10% from the measured ones, and within 25% four times in five, though small ones can be far off."}, "notes": ["The gradients are for atoms at rest. Vzz is the tensor's principal value of largest size. A coupling is the size of eQVzz/h, for the isotope's tabulated quadrupole moment Q (Stone, IAEA, INDC(NDS)-0833, 2021). A site's number counts its element's sites in the structure's order.", "Spin–orbit coupling is left out, which can move the gradients at and beside In. In our tests it moved some heavy elements' by next to nothing, and Bi's in Bi₂Se₃ by over half.", "The gradient at Ni is less sure than the known error says. In our repeats of gradients over 0.3 × 10²¹ V/m² that passed our other checks, our DFT code's and VASP's sizes differed by over a quarter at 17 of 48 sites of Ni and 12 of 44 of Ir, against 4% of all others."], "caution": "Some of these results are doubtful; see the notes after them.", "structure": {"cell": {"a": 3.558, "b": 12.641, "c": 7.259}, "sites": [["Sc", "4d", 0, 0.1993, 0], ["Zr", "2a", 0, 0, 0.4024], ["Ni", "2a", 0, 0, 0.7961], ["Cu", "4e", 0.5, 0.1658, 0.3013], ["In", "2b", 0.5, 0, 0.0622], ["In", "4e", 0.5, 0.1328, 0.6698]], "relaxed_in": "r²SCAN", "starting_structure": "a calculated one from the Open Quantum Materials Database"}, "values": {"sites": {"Sc": {"Vzz_1e21_V_per_m2": -0.84, "asymmetry": 0.33, "isotope": "45Sc", "quadrupole_coupling_size_MHz": 4.48, "highest_NQR_line_MHz": 0.949}, "Zr": {"Vzz_1e21_V_per_m2": 2.13, "asymmetry": 0.43, "isotope": "91Zr", "quadrupole_coupling_size_MHz": 9.06, "highest_NQR_line_MHz": 2.63}, "Ni": {"Vzz_1e21_V_per_m2": 2.69, "asymmetry": 0.23, "isotope": "61Ni", "quadrupole_coupling_size_MHz": 10.6, "highest_NQR_line_MHz": 5.32}, "Cu": {"Vzz_1e21_V_per_m2": 2.29, "asymmetry": 0.59, "Vzz_axis": "along a", "isotope": "63Cu", "quadrupole_coupling_size_MHz": 12.2, "highest_NQR_line_MHz": 6.43}, "In1": {"Vzz_1e21_V_per_m2": 4.61, "asymmetry": 0.02, "isotope": "115In", "quadrupole_coupling_size_MHz": 86.0, "highest_NQR_line_MHz": 14.3}, "In2": {"Vzz_1e21_V_per_m2": -5.2, "asymmetry": 0.73, "isotope": "115In", "quadrupole_coupling_size_MHz": 97.1, "highest_NQR_line_MHz": 15.5}}}, "ground_state": {"method": "r²SCAN", "program": "our DFT code", "energy_above_hull_meV_per_atom": 17, "magnetic_order": "none"}, "notes_on_the_results": {"notes": ["By Löwdin's projections, Cu's d orbitals hold 9.67 electrons, and dxy + dx²−y² − (dxz + dyz)/2 − dz² is −0.02, with z along the axis of Vzz. These counts move charge from anions to cations, so they compare only between sites with like neighbours, and to about 0.03 electron. A positive imbalance makes Vzz more positive, but uneven p orbitals, which aren't counted, often outweigh it.", "At Sc, Zr, Ni, In1 and In2, a coarser mesh of k-points may change the gradient by up to a quarter, or by 0.04 × 10²¹ V/m² where it is small."]}, "run_times": {"this_property": ["Our DFT code, r²SCAN single point with electric field gradients, 2 runs (9 atoms): 27 s (1,200 k-points) and 43 s (2,496 k-points) on 16 vCPUs (AMD EPYC).", "Our DFT code, r²SCAN single point (9 atoms, 540 k-points): 64 s on 4 vCPUs (AMD EPYC).", "Together these used 23 vCPU-minutes."]}}